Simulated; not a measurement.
{"formula": "K2Mn(SO4)2·2H2O", "space_group": "P-1", "property": "each d shell's own U and V, and the gap and moments with them", "method": {"name": "linear response for U and V, starting from the crystal as relaxed in r²SCAN+U (U = 1.7 eV on Mn)", "program": "dft", "settings": {"element": "Mn"}, "run_in": "PBEsol+U+V", "as_run": ["The DFT code calculated U and V by linear response in PBEsol, in the ground state's magnetic order and with no atom moved, and repeated that until they were self-consistent."], "by_quantity": ["band gap, spin moment of Mn: PBEsol with its own U and V"], "in_general": "U, the repulsion within a d shell, and V, that with the ligands' p shells, come from their occupations' response to shifted levels, self-consistently in PBEsol, on the ground state's structure and magnetic order. A U belongs to its functional and orbitals, here the 2+ ions'. Gaps missed measured ones by 0.7 eV on average. A 3d oxide's valence top can be falsely O p, as in LiCoO₂. The DFT code calculates the states, their responses and each U and V. Our own scripts take means, gaps and orbitals' shares from its outputs, and the middle of any V that it gives only as a range.", "caveats": ["U and V are calculated, but the orbitals on which they act were chosen here partly for giving gaps nearer to some measured ones, perhaps including this crystal's."]}, "notes": ["The DFT code calculated U and V by linear response in PBEsol, in the ground state's magnetic order and with no atom moved, and repeated that until they were self-consistent."], "structure": {"cell": {"a": 6.543, "b": 7.312, "c": 10.693, "alpha": 72.76, "beta": 74.07, "gamma": 69.93}, "sites": [["K", "2i", 0.2102, 0.249, 0.0994], ["K", "2i", 0.2635, 0.733, 0.43], ["Mn", "2i", 0.2465, 0.0321, 0.7496], ["H", "2i", 0.1616, 0.4315, 0.7173], ["H", "2i", 0.2638, 0.6563, 0.8612], ["H", "2i", 0.3694, 0.6769, 0.7082], ["H", "2i", 0.3659, 0.3355, 0.7923], ["S", "2i", 0.2559, 0.7748, 0.075], ["S", "2i", 0.2679, 0.2274, 0.4138], ["O", "2i", 0.0746, 0.3693, 0.36], ["O", "2i", 0.1113, 0.8752, 0.1846], ["O", "2i", 0.142, 0.6585, 0.0417], ["O", "2i", 0.1903, 0.1068, 0.5468], ["O", "2i", 0.235, 0.7271, 0.7721], ["O", "2i", 0.2931, 0.3187, 0.729], ["O", "2i", 0.3087, 0.9327, 0.9558], ["O", "2i", 0.3929, 0.087, 0.323], ["O", "2i", 0.4165, 0.3324, 0.4255], ["O", "2i", 0.4646, 0.6446, 0.1184]], "relaxed_in": "r²SCAN+U (U = 1.7 eV on Mn)", "starting_structure": "a measured one from the Crystallography Open Database"}, "values": {"mean_U_by_linear_response_in_eV": 6.75, "mean_V_to_the_ligands_by_linear_response_in_eV": 1.05, "band_gap_by_PBEsol+U+V_in_eV": 4.94, "largest_moment_of_an_atom_by_PBEsol+U+V_in_μB": 4.28, "d_share_of_the_valence-band_top_by_PBEsol+U+V_in_%": 13}, "notes_on_the_results": {"notes": ["U: Mn 6.75 eV. V: Mn–O 0.76 eV at 2.16 Å and 1.16 eV at 2.22 Å, with 0.61 to 1.33 eV at lengths between.", "Raising the d levels of one Mn atom drives electrons out of its shell at 0.0311 per eV with the potential held, and at 0.0261 once the other electrons have responded. U is roughly the difference of those two rates' reciprocals.", "Occupations of the natural d orbitals, out of 1: Mn, 5.14 electrons, majority 1.00 × 5 and minority 0.06 × 2, 0.01 × 3.", "Band gap: U and V give 4.94 eV, the same U alone gives 4.96 eV, and plain PBEsol gives 2.56 eV.", "Moments within atomic spheres, with U and V, with the same U alone and with neither, in turn: Mn 4.28, 4.30 and 4.17 μB.", "Within 0.3 eV of the k-mesh's band edges, the valence band is 85% O p and 13% Mn d, and the conduction band almost wholly of other orbitals than Mn d, O p and S p. Here d is counted on the 2+ ions' orbitals, and the other orbitals are all the rest, such as s bands and the other cations' empty shells. So large a U sinks the filled d levels too far: the top came out mostly O p even in oxides whose real top is a 3d shell's, such as LiCoO₂, so this can't show whether the real top is d or p."]}, "run_times": {"this_calculation": ["PBEsol+U+V self-consistent Hubbard parameters by DFPT with ground states and bands (38 atoms, 4 k-points, 4-point q-mesh, spin-polarised): 24 min on 32 vCPUs (Intel Xeon)."]}}